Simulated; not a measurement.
{"formula": "Ca3IrIn", "space_group": "Fmmm", "property": "plasma frequency and Fermi velocity", "method": {"name": "r²SCAN", "program": "The DFT code and BoltzTraP2 26.3.1", "known_error": "In our tests on 28 metals, its plasma frequencies missed the measured ones by 13% in the median and were mostly too high, most of all in the magnets Fe and FeSn, at 1.7 and 2.6 times the measured."}, "notes": ["BoltzTraP2 interpolated the bands from 957 irreducible k-points. The sums over the Fermi surface are at 300 K, without spin–orbit coupling. The plasma frequency is Drude's, unscreened. All electrons are taken to have one mean free path λ, which isn't calculated. Correlations that make electrons heavier are left out."], "values": {"plasma_frequency_eV": 3.78, "rms_fermi_velocity_1e5_m_per_s": 5.14, "resistivity_times_mean_free_path_1e-16_ohm_m2": 19.1, "lowest_plasma_frequency_eV": 2.89, "highest_plasma_frequency_eV": 5.08, "resistivity_times_mean_free_path_along_best_axis_1e-16_ohm_m2": 12.0, "resistivity_times_mean_free_path_along_worst_axis_1e-16_ohm_m2": 27.5}, "structure": {"cell": {"a": 6.63, "b": 9.813, "c": 16.39}, "sites": [["Ca", "8i", 0, 0, 0.2042], ["Ca", "16m", 0, 0.198, 0.39], ["Ir", "8f", 0.25, 0.25, 0.25], ["In", "8g", 0.2101, 0, 0]], "relaxed_in": "r²SCAN", "starting_structure": "a calculated one from the Alexandria database"}, "ground_state": {"method": "r²SCAN", "program": "dft", "energy_above_hull_meV_per_atom": 57, "magnetic_order": "none"}, "notes_on_the_results": {"notes": ["The plasma frequency is 5.08 eV along a, 2.95 along b and 2.89 along c, with a root mean square of 3.78. On their own k-mesh, these sums have 0.55 states per eV and atom at the Fermi level.", "The resistivity times λ is 12.0 × 10⁻¹⁶ Ω m² along a, 27.0 along b and 27.5 along c, with a harmonic mean of 19.1."]}, "run_times": {"this_property": ["r²SCAN single point with band energies, 7 runs (10 atoms, 189 k-points): from 9 s (bands at 66 k-points) to 25 s (bands at 320 k-points) on 16 vCPUs (AMD EPYC), summing to 2.2 min.", "BoltzTraP2, band interpolation and Boltzmann transport, 4 runs (10 atoms): from 4 s (4 bands, 66 irreducible k-points) to 8 s (5 bands, 957 irreducible k-points) on 4 vCPUs (AMD EPYC), summing to 20 s.", "Together these used 37 vCPU-minutes."]}}